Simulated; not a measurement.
{"formula": "Rb2MgTiS4", "space_group": "I-4", "property": "refractive index and optical absorption", "method": {"name": "r²SCAN+rVV10 by independent particles, moved to HSE06's gap, without excitons, local fields, phonons or spin–orbit coupling", "program": "dft", "known_error": "In our tests on 54 crystals with direct gaps over 1.2 eV, it missed the refractive index measured below the gap by 3% on average, while Abbe numbers were about a quarter too high, and absorption near the edge was often only half the measured."}, "notes": ["The onsets share the error of HSE06's gap. In our tests on 150 semiconductors to which it gave 1 to 4 eV, HSE06 missed the measured gap by 0.3 eV on average, and was up to about 1 eV too narrow in ionic ones.", "Coordinates of k are in the reciprocal axes of the conventional cell.", "The remaining notes are on the crystal's structure and ground state.", "The gap in r²SCAN+rVV10 is typically 20 to 30% too narrow, by our tests."], "values": {"refractive_index_at_long_wavelengths": 2.05, "electronic_permittivity": 4.21, "refractive_index_at_589_nm": 2.17, "refractive_index_at_589_nm_by_polarisation": {"across c": 2.21, "along c": 2.08}, "birefringence_at_long_wavelengths": 0.104, "birefringence_at_589_nm": 0.126, "abbe_number": 11, "onset_of_direct_absorption_at_1_per_μm_eV": 3.48, "onset_above_band_gap_eV": 0.01, "onset_of_direct_absorption_at_10_per_μm_eV": 3.63, "direct_absorption_at_589_nm_per_μm": 0, "efficiency_of_an_ideal_solar_cell_0.5_μm_thick_by_direct_absorption_percent": 1.3}, "structure": {"cell": {"a": 7.206, "c": 8.772}, "sites": [["Rb", "2a", 0, 0, 0], ["Rb", "2c", 0, 0.5, 0.25], ["Mg", "2b", 0, 0, 0.5], ["Ti", "2d", 0, 0.5, 0.75], ["S", "8g", 0.1425, 0.2711, 0.617]], "relaxed_in": "r²SCAN+rVV10", "starting_structure": "a calculated one from the Alexandria database"}, "ground_state": {"method": "r²SCAN+rVV10", "program": "dft", "energy_above_hull_meV_per_atom": 79, "magnetic_order": "none"}, "notes_on_the_results": {"notes": ["Every transition is moved up by 0.76 eV, which makes the least direct gap 3.48 eV, as in HSE06. That is also its band gap, to within 0.02 eV.", "The transition across r²SCAN+rVV10's least direct gap, at the zone-boundary point k = (0, 0, 1), is weak: its Kane energy 2|p|²/m is 0.33 eV, as a mean over polarisations (0.50 across c and 0.00 along c). That is summed over the 2 transitions within about 0.03 eV of the lowest. The first transition at that point whose mean Kane energy is 1 eV or more lies 0.90 eV higher.", "The polarisations' onsets lie close together: their spread, from where one reaches 1 per μm to where all do, is 0.05 eV.", "Up to 10 eV, the mean ε₂, smoothed by 0.1 eV, has 5 peaks, of which the lowest in energy and the most prominent are 5.7 at 4.0 eV, 6.6 at 4.8 eV, 4.1 at 5.5 eV and 4.2 at 8.0 eV."]}, "run_times": {"this_property": ["HSE06 single point (8 atoms, 4×4×4 k-mesh): 11 s on 16 vCPUs (Intel Xeon).", "r²SCAN+rVV10 single point with independent-particle optics (8 atoms, 72 k-points, 36-point k-mesh for the optics, 78 bands, k·p interpolation between the k-points): 23 s on 4 vCPUs (Intel Xeon).", "r²SCAN+rVV10 single point with independent-particle optics (8 atoms, 72 k-points, 1 k-point for the optics, 23 empty bands): 16 s on 4 vCPUs (Intel Xeon).", "Together these used 5.5 vCPU-minutes."]}}